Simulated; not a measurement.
{"formula": "Ba3Lu4O9", "space_group": "R3", "property": "piezoelectric response", "method": {"name": "r²SCAN, from the Berry phases and stresses of strained cells, the Born charges and the vibrations at Γ, at 0 K", "program": "dft", "known_error": "In our tests of r²SCAN on three crystals like wurtzite, d₃₃ was 2 to 20% from the measured one, and a soft crystal's coefficients, or those whose electrons' and atoms' parts largely cancel, can be much further off."}, "notes": ["The coefficients are the independent ones of one domain, in Voigt's notation, with x along a and y in the plane of a and b. e is for a held strain, and d for a free crystal.", "The remaining notes are on the crystal's structure and ground state.", "The gap in r²SCAN is typically 20 to 30% too narrow, by our tests."], "structure": {"cell": {"a": 5.999, "c": 24.866}, "sites": [["Ba", "3a", 0, 0, 0], ["Ba", "3a", 0, 0, 0.1617], ["Ba", "3a", 0, 0, 0.5829], ["Lu", "3a", 0, 0, 0.2987], ["Lu", "3a", 0, 0, 0.4234], ["Lu", "3a", 0, 0, 0.7373], ["Lu", "3a", 0, 0, 0.8623], ["O", "9b", 0.0009, 0.5413, 0.5808], ["O", "9b", 0.0137, 0.4429, 0.0247], ["O", "9b", 0.1133, 0.7645, 0.4684]], "relaxed_in": "r²SCAN", "starting_structure": "a calculated one from the Materials Project"}, "values": {"largest_longitudinal_e_C_per_m2": 0.57, "largest_longitudinal_d_pC_per_N": 2.3, "largest_shear_d_pC_per_N": 4.6, "size_of_hydrostatic_d_pC_per_N": 2.7, "largest_longitudinal_g_mV_m_per_N": 12.4, "largest_thickness_coupling_k2_percent": 0.3, "largest_shear_thickness_coupling_k2_percent": 0.6, "largest_clamped_film_e31f_C_per_m2": 0.41, "largest_harvesting_figure_GPa": 1.0, "e_C_per_m2": {"e11": -0.26, "e14": 0.11, "e15": 0.04, "e22": 0.0, "e31": 0.2, "e33": 0.57}, "d_pC_per_N": {"d11": -2.1, "d14": 2.2, "d15": 1.1, "d22": -0.1, "d31": 0.2, "d33": 2.3}, "elastic_constants_GPa": {"C11": 213, "C12": 91.1, "C13": 60.3, "C33": 234, "C44": 44.5, "C14": -2.8, "C15": 2.6}}, "ground_state": {"method": "r²SCAN", "program": "dft", "energy_above_hull_meV_per_atom": 0, "magnetic_order": "none"}, "notes_on_the_results": {"notes": ["The longitudinal e is largest in size along c, at +0.57 C/m². Of that, 0.00 comes from the electrons with the atoms held, and +0.57 from the atoms' shifts, to which the vibration at 34 cm⁻¹ (86% Ba, by kinetic energy) gives +0.53.", "A plate's most nearly longitudinal thickness vibration has a coupling k² of up to 0.3%, with the plate's normal along c. Along it, the static permittivity with the cell held is 44.7, and the stiffness against stretching is 234 GPa. A shear thickness vibration's k² is up to 0.6%, with the normal along (x, y, z) = (0.82, 0.42, 0.39).", "In a film that its substrate holds in the plane, the transverse coefficient e₃₁,f, which is the charge on its faces for a stretch in the plane, is up to 0.41 C/m² in size, with the film's normal along (x, y, z) = (−0.47, 0.87, 0.17). The harvesting figure e₃₁,f²/ε is up to 1.0 GPa, with the normal along (x, y, z) = (−0.48, 0.87, 0.10), where the film's relative permittivity is 19.7.", "In size, the largest longitudinal d is 2.3 pC/N, along c. The largest voltage coefficient g of a plate with electrodes on its faces, which is d over the free crystal's permittivity, both along its normal, is 12.4 mV m/N, along (x, y, z) = (−0.99, 0.00, 0.11). The largest shear coefficient of any cut is 4.6 pC/N in size, with the field along (x, y, z) = (0.85, 0.45, 0.27), and the shear in a plane that contains the field. The hydrostatic coefficient, which is the polarisation that an equal pressure on all sides gives, is 2.7 pC/N in size. For a field along the polar axis, in whichever sense gives the larger result, the least of the three principal strain coefficients is 0.2 pC/N. That is no further from zero than its error of 0.8 pC/N, so its sign isn't settled."]}, "run_times": {"this_property": ["r²SCAN DFPT Γ-point phonons, permittivity and Born charges with their ground state (16 atoms, 49 k-points, 64-point k-mesh for the field's response in a reduced basis): 18 min on 16 vCPUs (Intel Xeon).", "r²SCAN single point with Berry-phase polarisation (16 atoms, 5×5×5 k-mesh): 1.9 min on 4 vCPUs (Intel Xeon).", "r²SCAN single point with Berry-phase polarisation, 4 runs (16 atoms, 5×5×5 k-mesh): 59 s to 2.5 min each on 16 vCPUs (Intel Xeon), summing to 5.8 min.", "Together these used 6.4 vCPU-hours."]}}